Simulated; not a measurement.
{"formula": "Rb2Zn(H2P2O7)2·2H2O", "space_group": "P-1", "property": "effective masses", "method": {"name": "r²SCAN without spin–orbit coupling or phonons, as the bare bands' conductivity masses, averaged over each edge's carriers at 300 K", "program": "The DFT code and BoltzTraP2 26.3.1", "known_error": "We have no test on bands as narrow as its holes', whose masses depend strongly on the functional, and whose real carriers often hop as small polarons, while in our tests the electrons' masses of 12 semiconductors were 8% off HSE06's."}, "notes": ["A carrier's mass is the harmonic mean over directions.", "The distance to the next band is the least at one k-point, among the states within 0.1 eV of the edge.", "A density-of-states mass gives the effective density of states at 300 K, and can lie under the conductivity mass where a band isn't parabolic.", "Values are capped at 50 mₑ. A heavier mass is only rough, and the interpolation's noise can make it far too light.", "Coordinates of k are in the reciprocal axes of the conventional cell.", "The remaining notes are on the crystal's structure and ground state.", "The gap in r²SCAN is typically 20 to 30% too narrow, by our tests."], "values": {"electron_mass_mₑ": 0.51, "electron_masses_by_direction_mₑ": {"at 11° from [011]": 0.49, "at 17° from [11−1]": 0.51, "at 14° from [1−10]": 0.53}, "electron_density_of_states_mass_mₑ": 0.51, "effective_density_of_conduction_states_at_300_K_per_cm3": 9e+18, "conduction_bottom_at": "Γ", "distance_to_the_next_conduction_band_eV": 2.18, "hole_mass_mₑ": 13, "hole_masses_by_direction_mₑ": {"at 2° from c": 7.5, "at 10° from the normal to the ac plane": 12, "at 12° from the normal to the bc plane": "over 50"}, "hole_density_of_states_mass_mₑ": 9.5, "effective_density_of_valence_states_at_300_K_per_cm3": 7.4e+20, "valence_top_at": "zone-boundary point k = (0.5, 0, 0)", "distance_to_the_next_valence_band_eV": 0.02}, "structure": {"cell": {"a": 6.93, "b": 7.382, "c": 7.735, "alpha": 81.46, "beta": 70.85, "gamma": 85.33}, "sites": [["Rb", "2i", 0.4023, 0.7777, 0.2084], ["Zn", "1a", 0, 0, 0], ["H", "2i", 0.1163, 0.3208, 0.7902], ["H", "2i", 0.1208, 0.1861, 0.6478], ["H", "2i", 0.2369, 0.4639, 0.0424], ["H", "2i", 0.4239, 0.2338, 0.4176], ["P", "2i", 0.1551, 0.2324, 0.2576], ["P", "2i", 0.2616, 0.6951, 0.7457], ["O", "2i", 0.0537, 0.2125, 0.7747], ["O", "2i", 0.0864, 0.7339, 0.6475], ["O", "2i", 0.1908, 0.1147, 0.1064], ["O", "2i", 0.2345, 0.1562, 0.4134], ["O", "2i", 0.2462, 0.4255, 0.1724], ["O", "2i", 0.2373, 0.5015, 0.8444], ["O", "2i", 0.2537, 0.8418, 0.8633], ["O", "2i", 0.4533, 0.7084, 0.5691]], "relaxed_in": "r²SCAN", "starting_structure": "a calculated one from the Materials Project"}, "ground_state": {"method": "r²SCAN", "program": "dft", "energy_above_hull_meV_per_atom": 0, "magnetic_order": "none"}, "notes_on_the_results": {"notes": ["Holes, whose edge lies at the zone-boundary point k = (0.5, 0, 0): 7.48 mₑ at 2° from c, 12.5 at 10° from the normal to the ac plane and 72 at 12° from the normal to the bc plane, with a harmonic mean of 13.2. Their density-of-states mass, with all bands and valleys, is 9.54 mₑ. At the edge's own wavevector, the next band lies 0.18 eV lower. Among the states within 0.1 eV of the edge, that vertical distance falls to about 0.02 eV."]}, "run_times": {"this_property": ["r²SCAN single point with band energies, 5 runs (31 atoms, 36 k-points): from 11 s (bands at 76 k-points) to 26 s (bands at 320 k-points) on 16 vCPUs (AMD EPYC), summing to 96 s.", "BoltzTraP2, band interpolation and Boltzmann transport (31 atoms, 6 bands, 569 irreducible k-points): 7 s on 4 vCPUs (AMD EPYC).", "Together these used 26 vCPU-minutes."]}}